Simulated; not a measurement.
{"formula": "LaY2Ge4", "space_group": "Immm", "property": "plasma frequency and Fermi velocity", "method": {"name": "r²SCAN", "program": "The DFT code and BoltzTraP2 26.3.1", "known_error": "In our tests on 28 metals, its plasma frequencies missed the measured ones by 13% in the median and were mostly too high, most of all in the magnets Fe and FeSn, at 1.7 and 2.6 times the measured."}, "notes": ["BoltzTraP2 interpolated the bands from 554 irreducible k-points. The sums over the Fermi surface are at 300 K, without spin–orbit coupling. The plasma frequency is Drude's, unscreened. All electrons are taken to have one mean free path λ, which isn't calculated. Correlations that make electrons heavier are left out."], "values": {"plasma_frequency_eV": 2.99, "rms_fermi_velocity_1e5_m_per_s": 4.56, "resistivity_times_mean_free_path_1e-16_ohm_m2": 28.8, "lowest_plasma_frequency_eV": 2.01, "highest_plasma_frequency_eV": 3.85, "resistivity_times_mean_free_path_along_best_axis_1e-16_ohm_m2": 17.7, "resistivity_times_mean_free_path_along_worst_axis_1e-16_ohm_m2": 47.3}, "structure": {"cell": {"a": 4.049, "b": 4.374, "c": 18.307}, "sites": [["La", "2a", 0, 0, 0], ["Y", "4j", 0.5, 0, 0.1818], ["Ge", "4i", 0, 0, 0.4313], ["Ge", "4j", 0.5, 0, 0.3413]], "relaxed_in": "r²SCAN", "starting_structure": "a calculated one from the Alexandria database"}, "ground_state": {"method": "r²SCAN", "program": "dft", "energy_above_hull_meV_per_atom": 23, "magnetic_order": "none"}, "notes_on_the_results": {"notes": ["The plasma frequency is 3.85 eV along a, 2.81 along c and 2.01 along b, with a root mean square of 2.99. On their own k-mesh, these sums have 0.38 states per eV and atom at the Fermi level.", "The resistivity times λ is 17.7 × 10⁻¹⁶ Ω m² along a, 37.7 along c and 47.3 along b, with a harmonic mean of 28.8."]}, "run_times": {"this_property": ["r²SCAN single point with band energies (7 atoms, 320 k-points, bands at 93 k-points): 19 s on 4 vCPUs (AMD EPYC).", "r²SCAN single point with band energies, 4 runs (7 atoms, 320 k-points): from 8 s (bands at 229 k-points) to 15 s (bands at 554 k-points) on 16 vCPUs (AMD EPYC), summing to 47 s.", "BoltzTraP2, band interpolation and Boltzmann transport, 3 runs (7 atoms): from 3 s (4 bands, 93 irreducible k-points) to 4 s (5 bands, 554 irreducible k-points) on 4 vCPUs (AMD EPYC), summing to 11 s.", "Together these used 15 vCPU-minutes."]}}